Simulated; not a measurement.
{"formula": "Rb2Np3O8(TeO3)2", "space_group": "P-1", "property": "altermagnetism and spin splitting", "method": {"name": "r²SCAN+U (U = 1 eV on Np)", "program": "dft", "known_error": "Its classing of a given order agreed with a second analysis for all 137 antiferromagnets in our tests, so it is as sure as the calculated order and structure."}, "notes": ["The values leave out spin–orbit coupling.", "The remaining notes are on the crystal's structure and ground state.", "The moments on neptunium are the spins alone, without the orbital moment, which opposes the spin and is usually as large or larger. The real moments on neptunium, and their order, may be quite different, or they may vanish.", "With spin–orbit coupling a gap in r²SCAN+U is usually too narrow, so it needn't be nearer the real one than the gap without.", "r²SCAN+U can choose the wrong magnetic order, or give one to a crystal that really has none."], "caution": "The crystal's structure or ground state is in some doubt; see the notes after the results.", "values": {"is_altermagnet": false, "largest_spin_moment_within_a_sphere_μB": 0.84}, "structure": {"cell": {"a": 6.962, "b": 7.126, "c": 8.242, "alpha": 106.13, "beta": 100.44, "gamma": 99.63}, "sites": [["Rb", "2i", 0.291, 0.6155, 0.1725], ["Np", "1a", 0, 0, 0], ["Np", "2i", 0.4017, 0.8259, 0.7694], ["Te", "2i", 0.1502, 0.3155, 0.4747], ["O", "2i", 0.0299, 0.7755, 0.746], ["O", "2i", 0.0404, 0.2064, 0.9152], ["O", "2i", 0.1963, 0.5903, 0.4972], ["O", "2i", 0.3184, 0.9909, 0.0305], ["O", "2i", 0.3652, 0.2634, 0.3773], ["O", "2i", 0.3856, 0.0295, 0.6863], ["O", "2i", 0.404, 0.6124, 0.8448]], "relaxed_in": "r²SCAN+U (U = 1 eV on Np)", "starting_structure": "a guess, made by putting other elements into another crystal's structure, and relaxing or resizing it with learned potentials"}, "ground_state": {"method": "r²SCAN+U", "program": "dft", "energy_above_hull_meV_per_atom": 0, "magnetic_order": "antiferromagnetic"}, "notes_on_the_results": {"notes": ["In the calculated order, spins are opposed in all of the Np2–Np2 pairs at 3.77 Å and in none of the Np1–Np2 pairs at 3.84 Å. An element's sites are numbered as they come in the structure. The real crystal's pattern can be another.", "It isn't an altermagnet, since a translation takes one spin's atoms to the other's, which makes the two spins' bands the same at every k-point. None of the orders that were searched is one.", "The remaining notes are on the crystal's structure and ground state.", "The ground state's band edges weren't searched for again with spin–orbit coupling, so its gap with that may be too wide."]}}